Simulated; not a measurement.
{"formula": "Ag2In2Se3S", "space_group": "C2", "property": "Bader charges", "method": {"name": "r²SCAN+rVV10, with Bader's analysis of the density", "program": "our DFT code", "known_error": "In our tests on over 100 crystals, our DFT code's and VASP's mean charges of an element differed by 0.01 e in the median, and by about 0.3 e at most, in perchlorates, where our DFT code's match a calculation with all the electrons."}, "notes": ["A Bader charge is not an oxidation state: in a salt it's usually smaller, and in an alloy it also counts how the atoms share the space.", "Our own script averages the atoms' charges, and gives any maximum of the density on a bond between two like atoms of a non-metal or metalloid to those atoms.", "The remaining notes are on the crystal's structure and ground state.", "r²SCAN+rVV10 puts Cu's and Ag's filled d levels too high, so such a compound's gap is typically 0.6 to 1.1 eV too narrow, and can close."], "values": {"mean_charges_e": {"Ag": 0.35, "In": 1.19, "Se": -0.73, "S": -0.88}, "mean_basin_volumes_Å3": {"Ag": 23.0, "In": 20.5, "Se": 32.2, "S": 27.7}}, "structure": {"cell": {"a": 13.029, "b": 6.138, "c": 5.958, "beta": 117.5}, "sites": [["Ag", "4c", 0.111, 0, 0.8029], ["In", "4c", 0.1269, 0.5097, 0.3717], ["Se", "2a", 0, 0.7655, 0], ["Se", "4c", 0.2399, 0.239, 0.2353], ["S", "2b", 0, 0.2944, 0.5]], "relaxed_in": "r²SCAN+rVV10", "starting_structure": "a calculated one, made by putting other elements into a structure from the Materials Project or the Crystallography Open Database and relaxing it with the learned potential PET-OMat"}, "ground_state": {"method": "r²SCAN+rVV10", "program": "our DFT code", "energy_above_hull_meV_per_atom": 2, "magnetic_order": "none"}, "run_times": {"this_property": ["Our DFT code, r²SCAN+rVV10 single point with Bader charges (8 atoms, 200 k-points): 60 s on 4 vCPUs (Intel Xeon)."]}}